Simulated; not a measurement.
{"formula": "Ti3MoRh2", "space_group": "P4/mmm", "property": "relaxed structure and formation energy", "method": {"name": "r²SCAN", "program": "dft", "known_error": "On alloys and other crystals with few anions or none in our tests, it missed measured formation enthalpies by 0.05 eV per atom and volumes by 1.5% on average. Its competing phases and elements may have used one too. Put on one zero, their energies agreed within 0.13 meV per atom in nine of ten, but about one magnetic run in fifty ended in another state."}, "notes": ["A learned potential took the relaxation's first steps, and DFT finished it. No distortion of lower symmetry was looked for, except any that an order of spins or orbitals brings, so the crystal may be unstable against one.", "The hull is built from a list of measured and predicted phases of these elements, in the same method. Most of those were relaxed by a learned potential and then loosely by DFT, which in a few left the potential's cell as it was.", "In our tests the cohesive energies of 22 transition metals missed by 0.4 eV per atom on average, and a compound carries its elements' errors in proportion.", "The states at the Fermi level are averaged over about 0.1 eV.", "A label such as Ti1 counts that element's sites, in the structure's order.", "The formation energy is relative to ω-Ti (lower in r²SCAN than its usual form), bcc Mo and fcc Rh."], "values": {"formation_energy_eV_per_atom": -0.645, "energy_above_hull_meV_per_atom": 47, "cohesive_energy_eV_per_atom": 5.74, "band_gap_eV": 0.0, "states_at_fermi_level_per_eV_per_atom": 0.62, "unenhanced_sommerfeld_coefficient_mJ_per_K2_per_mol_of_atoms": 1.47, "density_g_per_cm3": 8.2, "volume_Å3_per_atom": 15.03, "magnetic_order": "none", "dimensions_of_bonding": 3, "is_polar": false, "nearest_neighbours_Å": {"Ti–Rh": 2.66, "Ti–Mo": 2.67}, "neighbours": {"Ti1": "8 Rh at 2.66 Å and 6 Ti (4 at 3.12 and 2 at 3.13 Å)", "Ti2": "4 Mo at 2.67 Å, 4 Rh at 2.75 Å and 6 Ti (1 at 3.02, 4 at 3.12 and 1 at 3.13 Å)", "Mo": "8 Ti at 2.67 Å, 4 Mo at 3.12 Å and 2 Rh at 3.16 Å", "Rh": "8 Ti (4 at 2.66 and 4 at 2.75 Å), 5 Rh (1 at 2.96 and 4 at 3.12 Å) and 1 Mo at 3.16 Å"}, "lowest_mixture_of_other_formulas": [{"formula": "Ti8Mo3Rh5", "space_group": "I4/mmm", "share_of_atoms": 0.667, "formation_energy_eV_per_atom": -0.672, "structure_is_from": "our own calculations"}, {"formula": "Ti4MoRh3", "space_group": "I4/mmm", "share_of_atoms": 0.333, "formation_energy_eV_per_atom": -0.732, "structure_is_by_analogy": true}], "energy_above_that_mixture_meV_per_atom": 47}, "structure": {"cell": {"a": 3.118, "c": 9.28}, "sites": [["Ti", "1a", 0, 0, 0], ["Ti", "2g", 0, 0, 0.3374], ["Mo", "1d", 0.5, 0.5, 0.5], ["Rh", "2h", 0.5, 0.5, 0.1595]], "relaxed_in": "r²SCAN", "before_relaxation": {"source": "a calculated one from the Open Quantum Materials Database", "space_group": "P4/mmm", "cell": {"a": 3.127, "c": 9.285}, "sites": [["Ti", "1a", 0, 0, 0], ["Ti", "2g", 0, 0, 0.3372], ["Mo", "1d", 0.5, 0.5, 0.5], ["Rh", "2h", 0.5, 0.5, 0.1597]]}}, "notes_on_the_results": {"notes": ["Another structure of this formula, one built by analogy with a form of Hf₃MoRh₂, in space group P-3m1, lies 47 meV per atom below the crystal. That structure has a formation energy of −0.692 eV per atom and 14.9 Å³ per atom, and is listed with 12 atoms in its primitive cell. On its own mesh of k-points, that structure's gap is zero in r²SCAN.", "The relaxed crystal is itself among the listed phases, one from OQMD.", "No lower state came from starting with parallel or opposed spins."]}, "run_times": {"relaxation_and_ground_state": ["The learned potential PET-MAD, first guess at the structure, which DFT may not use (6 atoms): 14 s on 4 vCPUs (AMD EPYC).", "r²SCAN single point, 12 runs: from 6 s (6 atoms, 400 k-points, light settings) to 30 s (12 atoms, 200 k-points, spin-polarised, light settings) on 4 vCPUs (AMD EPYC), summing to 3.0 min.", "r²SCAN relaxation (6 atoms, 392 k-points, 5 steps): 16 s on 4 vCPUs (AMD EPYC).", "r²SCAN single point with band energies (6 atoms, 486 k-points, bands at 234 k-points): 21 s on 4 vCPUs (AMD EPYC).", "Together these used 15 vCPU-minutes."]}}